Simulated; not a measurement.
{"formula": "Co4SnSe8", "space_group": "F-43m", "property": "elastic stiffness", "method": {"name": "r²SCAN, from the stresses under strains of about 1% with the atoms relaxed, at 0 K", "program": "dft", "known_error": "In our tests of r²SCAN on semiconductors and insulators without moments, the bulk modulus was typically 6% from the measured one (167 crystals), and the shear modulus 4%, mostly too high (57)."}, "notes": ["The constants are the independent ones, in Voigt's notation.", "The first three moduli are a polycrystal's, as Hill's means of Reuss's and Voigt's bounds, and they give the sound speeds and the Debye temperature. The hydrostatic bulk modulus is a single crystal's, in the limit of zero pressure. The minimum conductivity is Cahill's estimate of what vibrations alone would carry in the same solid fully disordered, at high temperature, and isn't the crystal's.", "An elastically stable crystal can still have unstable vibrations.", "The values leave out spin–orbit coupling.", "The remaining notes are on the crystal's structure and ground state.", "With spin–orbit coupling a gap in r²SCAN is usually too narrow, so it needn't be nearer the real one than the gap without."], "structure": {"cell": {"a": 10.283}, "sites": [["Co", "16e", 0.3809, 0.3809, 0.3809], ["Sn", "4a", 0, 0, 0], ["Se", "16e", 0.1432, 0.1432, 0.1432], ["Se", "16e", 0.6081, 0.6081, 0.6081]], "relaxed_in": "r²SCAN", "starting_structure": "a calculated one from the Alexandria database"}, "values": {"bulk_modulus_GPa": 67.5, "shear_modulus_GPa": 31.6, "young_modulus_GPa": 81.9, "poisson_ratio": 0.3, "elastically_stable": true, "elastic_constants_GPa": {"C11": 94.0, "C12": 54.3, "C44": 43.1}, "density_g_per_cm3": 6.02, "hydrostatic_bulk_modulus_GPa": 67.5, "bulk_modulus_bounds_GPa": [67.5, 67.5], "shear_modulus_bounds_GPa": [29.3, 33.8], "universal_anisotropy_index": 0.77, "bulk_over_shear_modulus": 2.14, "young_moduli_along_x_y_z_GPa": [54.2, 54.2, 54.2], "linear_compressibilities_along_x_y_z_per_TPa": [4.94, 4.94, 4.94], "longitudinal_sound_speed_km_per_s": 4.27, "transverse_sound_speed_km_per_s": 2.29, "mean_sound_speed_km_per_s": 2.56, "debye_temperature_K": 276, "minimum_lattice_thermal_conductivity_W_per_m_K": 0.65}, "ground_state": {"method": "r²SCAN", "program": "dft", "energy_above_hull_meV_per_atom": 32, "magnetic_order": "none"}, "notes_on_the_results": {"notes": ["The remaining notes are on the crystal's structure and ground state.", "At its size, the gap in r²SCAN is typically 20 to 40% too narrow, by our tests, and can be under half the real one."]}, "run_times": {"this_property": ["r²SCAN relaxation in a fixed cell for the elastic constants, 3 runs (13 atoms, 6×6×6 k-mesh): from 9 s (2 steps) to 53 s (4 steps) on 16 vCPUs (Intel Xeon), summing to 1.8 min."]}}